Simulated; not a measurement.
{"formula": "Rb3GdBr2Cl4", "space_group": "C2", "property": "band gap", "method": {"name": "HSE06, without phonons or spin–orbit coupling", "program": "dft", "known_error": "In our tests on ten ionic halides to which it gave 4 to 6 eV, HSE06 was 1.1 to 2.6 eV narrower than the measured band gap."}, "notes": ["HSE06 with spin–orbit coupling isn't set up here for magnets.", "Coordinates of k are in the reciprocal axes of the conventional cell.", "The remaining notes are on the crystal's structure and ground state.", "r²SCAN+rVV10 can choose the wrong magnetic order, or give one to a crystal that really has none."], "caution": "The crystal's structure or ground state is in some doubt; see the notes after the results.", "values": {"band_gap_eV": 5.84, "gap_type": "direct", "valence_top_at": "zone-boundary point k = (0, 1, 0)", "conduction_bottom_at": "zone-boundary point k = (0, 1, 0)", "least_direct_gap_eV": 5.84, "band_gap_with_spin_orbit_eV": null}, "structure": {"cell": {"a": 8.199, "b": 13.464, "c": 7.87, "beta": 114.17}, "sites": [["Rb", "2a", 0, 0, 0], ["Rb", "2a", 0, 0.3142, 0], ["Rb", "2b", 0, 0.84, 0.5], ["Gd", "2a", 0, 0.6474, 0], ["Br", "4c", 0.2301, 0.797, 0.2327], ["Cl", "4c", 0.1836, 0.657, 0.7873], ["Cl", "4c", 0.2264, 0.5064, 0.2056]], "relaxed_in": "r²SCAN+rVV10", "starting_structure": "a calculated one, made by putting other elements into a structure from the Materials Project or the Crystallography Open Database and relaxing it with the learned potential PET-OMat"}, "ground_state": {"method": "r²SCAN+rVV10", "program": "dft", "energy_above_hull_meV_per_atom": 83, "band_gap_eV": 3.91, "magnetic_order": "ferromagnetic", "kind_of_order_is_decided_in_this_method": false}, "notes_on_the_results": {"notes": ["Both edges belong to the majority spin.", "The remaining notes are on the crystal's structure and ground state.", "The magnetic order is undecided, since the lowest states are too close to rank with confidence. The spins lie 7.9 Å or more apart and hardly couple, so they would be paramagnetic at all but the lowest temperatures."]}, "run_times": {"this_property": ["HSE06 single point with band energies (10 atoms, 20 k-points, bands at 5 k-points, spin-polarised): 44 s on 16 vCPUs (AMD EPYC)."]}}